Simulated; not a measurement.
{"formula": "Ca6NiBi2", "space_group": "P-62m", "property": "a calculation that gave no result", "of": {"calculation": "a calculation of field gradients", "settings": {"element": "Bi", "spin_orbit": false}}, "method": {"name": "a calculation of field gradients, for the crystal as relaxed in r²SCAN+rVV10", "program": "dft"}, "notes": ["The remaining notes are on the crystal's structure and ground state.", "Without spin–orbit coupling, the gap in r²SCAN+rVV10 of a compound of Pb, Bi or Po can be far wider than the real one, as it is in PbTe and Bi₂Te₃.", "r²SCAN+rVV10 can choose the wrong magnetic order, or give one to a crystal that really has none."], "caution": "The crystal's structure or ground state is in some doubt; see the notes after the results.", "structure": {"cell": {"a": 8.327, "c": 4.556}, "sites": [["Ca", "3f", 0.4029, 0, 0], ["Ca", "3g", 0.7597, 0, 0.5], ["Ni", "1a", 0, 0, 0], ["Bi", "2d", "1/3", "2/3", 0.5]], "relaxed_in": "r²SCAN+rVV10", "starting_structure": "a calculated one from the Alexandria database"}, "ground_state": {"method": "r²SCAN+rVV10", "program": "dft", "energy_above_hull_meV_per_atom": 75, "magnetic_order": "antiferromagnetic"}, "notes_on_the_results": {"notes": ["The electrons settled in another state when they were calculated again.", "The remaining notes are on the crystal's structure and ground state.", "In its magnetic order, a distortion strains the crystal by up to 1.0% and shifts atoms by up to 0.07 Å, which is averaged out in the structure that is given."]}, "run_times": {"this_calculation": ["r²SCAN+rVV10 single point with electric field gradients (18 atoms, 72 k-points, spin-polarised, 800 eV cutoff): 4.7 min on 16 vCPUs (AMD EPYC)."]}}